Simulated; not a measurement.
{"material": "amorphous Si₇₀N₃₀ at 2.607 g/cm³", "nominal_atomic_percent": {"N": 30.0, "Si": 70.0}, "how_its_cells_were_made": "Learned potentials (NEPs) cooled 6 melts of about 100 atoms (starting temperature 3100 to 3200 K) at 5.4 to 22 K/ps, at the stated density. Of several coolings of each, the amorphous one of lowest energy was annealed by the learned potential PET-MAD. The amorphous ones were 6 from NEP89. VASP, in r²SCAN+rVV10 without spin, then relaxed each glass's atoms at 0 K. Springs hindered gas molecules from forming while it was hot. The density is an input. So fast a quench leaves far more dangling bonds than a real film has, and the composition may really crystallise or unmix.", "cell": "Number 1 of 6. One cell's values scatter about the glass's.", "atoms_in_the_cell": {"N": 30, "Si": 70}, "structure": {"method": "A learned potential's quench, last relaxed in r²SCAN+rVV10 by our DFT code.", "cubic_cell_side_angstrom": 11.497, "positions_angstrom": {"N": [[3.77, 6.58, 0.33], [2.59, 3.83, 6.26], [1.25, 8.84, 5.82], [0.54, 8.12, 1.28], [6.69, 8.86, 6.27], [10.0, 9.97, 10.49], [8.27, 9.45, 4.08], [6.91, 10.23, 1.75], [0.83, 10.0, 3.28], [7.58, 8.32, 10.78], [8.44, 9.15, 8.31], [0.85, 0.64, 1.49], [6.43, 7.19, 8.56], [2.76, 8.05, 3.41], [3.98, 8.7, 6.12], [5.27, 4.77, 5.54], [6.14, 7.5, 1.45], [8.28, 5.82, 0.69], [3.21, 10.62, 4.46], [4.58, 5.95, 3.08], [6.93, 4.43, 3.17], [8.95, 8.24, 1.67], [5.89, 4.74, 0.69], [2.89, 6.42, 5.54], [8.67, 6.86, 6.76], [2.18, 7.58, 8.17], [9.83, 10.76, 1.88], [4.08, 5.59, 7.93], [5.47, 8.97, 3.76], [7.04, 6.79, 4.48]], "Si": [[5.54, 10.39, 8.95], [6.31, 4.13, 6.86], [3.0, 6.38, 3.79], [7.83, 2.42, 9.73], [2.41, 5.72, 11.13], [3.34, 11.02, 9.46], [5.94, 4.2, 10.5], [0.61, 0.71, 5.99], [8.01, 1.24, 0.22], [10.68, 4.15, 6.89], [2.35, 1.58, 1.52], [9.42, 10.06, 5.26], [1.7, 3.88, 1.02], [2.54, 7.88, 6.49], [9.01, 8.72, 9.88], [5.62, 9.08, 2.04], [1.75, 8.93, 2.27], [9.71, 11.21, 0.18], [9.16, 2.82, 1.4], [10.37, 0.65, 4.51], [1.52, 10.32, 4.87], [10.54, 6.53, 4.07], [7.07, 0.59, 8.35], [3.63, 9.8, 1.01], [9.59, 2.63, 3.63], [4.42, 0.06, 5.37], [8.52, 9.75, 2.38], [2.4, 2.22, 5.66], [8.36, 3.86, 5.97], [6.2, 0.37, 1.5], [7.54, 7.95, 7.45], [7.72, 7.45, 0.76], [3.75, 5.12, 6.28], [11.24, 4.26, 4.43], [4.08, 0.54, 0.19], [11.12, 8.19, 5.74], [7.45, 4.51, 1.5], [3.29, 2.46, 3.51], [0.28, 2.53, 10.11], [11.0, 3.78, 0.36], [8.47, 6.09, 5.19], [5.41, 2.11, 7.81], [5.52, 1.46, 3.68], [10.07, 2.44, 8.56], [7.34, 2.98, 4.08], [2.35, 2.63, 9.07], [0.12, 10.38, 9.8], [5.25, 9.72, 6.73], [1.87, 4.41, 3.27], [3.89, 9.03, 4.38], [1.48, 4.18, 7.6], [2.57, 5.93, 8.72], [6.89, 8.5, 4.62], [5.91, 5.51, 4.09], [6.1, 8.33, 9.86], [10.46, 6.92, 9.74], [8.77, 10.64, 7.43], [0.83, 7.47, 11.14], [0.26, 0.63, 11.35], [5.04, 6.12, 1.39], [11.34, 11.27, 2.65], [5.73, 5.6, 8.54], [4.01, 8.12, 10.95], [2.12, 8.78, 9.49], [3.39, 0.99, 7.44], [10.49, 7.38, 1.84], [4.5, 2.43, 10.02], [9.95, 5.79, 0.18], [10.84, 0.23, 7.94], [10.31, 6.54, 7.37]]}}, "density": {"method": "It's an input.", "g_per_cm3": 2.61}, "pressure": {"method": "The static pressure at that density, in r²SCAN+rVV10 by our DFT code.", "known_error": "It was within 1.5 GPa of VASP's in 19 films. It depends on the quench, and isn't a prediction of a deposited film's stress.", "gpa": -0.4}, "thermal_conductivity": {"method": "Calculated by the harmonic theory of Allen and Feldman, in r²SCAN+rVV10 without spin, by our plane-wave PAW DFT code. That relaxed the cell's atoms again at its volume, to 0.003 eV/Å, and found its force constants by perturbation theory, at 500 eV and the k-point (¼, ¼, ¼). They were interpolated to 4×4×4 wavevectors. The long-ranged forces of the Born charges are left out in this cell, where the filled and empty levels at that k-point, which may be a defect's, lie within 0.5 eV, and the levels there are smeared by 0.05 eV. A mode's diffusivity sums its couplings to the others by the heat flux, and we gave that sum's delta function a Gaussian's standard deviation of 1.3 meV, which is four spacings of the lower half of the modes. The modes have Bose–Einstein statistics, and the structure is frozen at every temperature. Anharmonicity, the long free paths of sound waves, any electrons' heat and a film's interfaces are left out.", "known_error": "It failed its check, and can read far too low. For 17 films of silicon nitride, silicon and carbon at room temperature, it gave a median 0.7 of the measured value, and 0.4 to 1.0 for eight in ten. It told them apart no better than one constant does. Hydrogenated silicon came out at a third of the measured value, and a bulk diamond-like carbon at under a tenth. Three carbon films read 0.8 to 1.5 at room temperature, and 0.4 to 0.9 at 100 K.", "cautions": ["Some of these results are doubtful; see the notes after them."], "at_300_k_w_per_m_k": 0.882, "along_x_y_and_z_at_300_k_w_per_m_k": [0.945, 0.755, 0.947], "by_temperature_w_per_m_k": {"100 K": 0.452, "150 K": 0.643, "200 K": 0.761, "250 K": 0.834, "300 K": 0.882, "400 K": 0.938, "500 K": 0.968, "600 K": 0.985}, "notes_on_the_results": {"cautions": ["In this cell, halving or doubling the Gaussian changes the value at 100 K by 17%."]}}, "run_times": ["r²SCAN+rVV10 relaxation, perturbation theory and Allen–Feldman sums in our DFT code (100 atoms): 520 s on 16 vCPUs (AMD EPYC)."]}